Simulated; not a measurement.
{"formula": "RaPo", "space_group": "Fm-3m", "property": "relaxed structure and formation energy", "method": {"name": "r²SCAN+rVV10", "program": "our DFT code", "known_error": "On compounds with a large volume per atom in our tests, it missed measured formation enthalpies by 0.06 eV per atom and volumes by 1.7% on average."}, "notes": ["A learned potential took the relaxation's first steps, and DFT finished it. No distortion of lower symmetry was looked for, except any that an order of spins or orbitals brings, so the crystal may be unstable against one.", "The values with spin–orbit coupling rest on a further run, with no atom moved. All the others leave it out. In our tests on six compounds, our DFT code and VASP differed by 0.01 eV per atom on average in the coupling's effect on the formation energy.", "The hull is built from a list of measured and predicted phases of these elements, in the same method. Most of those were relaxed by a learned potential and then loosely by DFT, which in a few left the potential's cell as it was.", "Without spin–orbit coupling, which lowers free atoms of Tl, Pb, Bi and Po, the cohesive energy is too high.", "The density takes Po's mass number as 209.", "Nearly all the compounds of Po and Ra from which the hull is built are copies of like elements' compounds, so a missing competing phase is likelier than usual.", "Polonium and radium have no stable isotopes, so this crystal is radioactive.", "Without spin–orbit coupling, the gap in r²SCAN+rVV10 of a compound of Pb, Bi or Po can be far wider than the real one, as it is in PbTe and Bi₂Te₃.", "With spin–orbit coupling a gap in r²SCAN+rVV10 is usually too narrow, so it needn't be nearer the real one than the gap without."], "values": {"formation_energy_eV_per_atom": -1.755, "energy_above_hull_meV_per_atom": 0, "cohesive_energy_eV_per_atom": 3.81, "band_gap_eV": 1.99, "gap_is_direct": false, "least_direct_gap_eV": 2.08, "density_g_per_cm3": 7.28, "volume_Å3_per_atom": 49.59, "magnetic_order": "none", "formation_energy_with_spin_orbit_eV_per_atom": -1.666, "band_gap_with_spin_orbit_eV": 1.27, "least_direct_gap_with_spin_orbit_eV": 1.37, "dimensions_of_bonding": 3, "is_polar": false, "nearest_neighbours_Å": {"Ra–Po": 3.67}, "neighbours": {"Ra": "6 Po at 3.67 Å [octahedron]", "Po": "6 Ra at 3.67 Å [octahedron]"}, "lowest_mixture_of_other_formulas": [{"formula": "Ra6Po5", "space_group": "C2/m", "share_of_atoms": 0.611, "formation_energy_eV_per_atom": -1.543, "structure_is_by_analogy": true}, {"formula": "Ra3Po4", "space_group": "Fdd2", "share_of_atoms": 0.389, "formation_energy_eV_per_atom": -1.408, "structure_is_by_analogy": true}], "energy_above_that_mixture_meV_per_atom": -265}, "structure": {"cell": {"a": 7.348}, "sites": [["Ra", "4a", 0, 0, 0], ["Po", "4b", 0.5, 0.5, 0.5]], "relaxed_in": "r²SCAN+rVV10", "before_relaxation": {"source": "a guess, made by putting other elements into another crystal's structure, with its cell estimated from like compounds, by learned potentials and a fit to DFT's volumes", "space_group": "Fm-3m", "cell": {"a": 7.384}, "sites": [["Ra", "4a", 0, 0, 0], ["Po", "4b", 0.5, 0.5, 0.5]]}}, "notes_on_the_results": {"notes": ["The formation energy is relative to bcc Ra and simple cubic Po.", "Another structure of this formula, one built by analogy with a form of BaBi, in space group P6_3/mmc, lies 70 meV per atom above the crystal.", "The relaxed crystal is itself among the listed phases, one built by analogy with a form of SrTe.", "No moments survive from a start with parallel spins.", "The band gap is indirect, from Γ to X. The least direct gap lies at Γ."]}, "run_times": {"relaxation_and_ground_state": ["The learned potential PET-MAD, first guess at the structure, which DFT may not use (2 atoms): 11 s on 4 vCPUs (AMD EPYC).", "Our DFT code, r²SCAN+rVV10 single point, 2 runs (2 atoms): 5 s (4×4×4 k-mesh) and 7 s (5×5×5 k-mesh, spin-polarised) on 4 vCPUs (AMD EPYC).", "Our DFT code, r²SCAN+rVV10 relaxation, 2 runs (2 atoms): 11 s (7×7×7 k-mesh, 3 steps) and 26 s (5×5×5 k-mesh, 8 steps) on 4 vCPUs (AMD EPYC).", "Our DFT code, r²SCAN+rVV10 single point with band energies, 2 runs (2 atoms, 5×5×5 k-mesh): 3 s (bands at 5 k-points) and 6 s (bands at 30 k-points) on 4 vCPUs (AMD EPYC).", "Our DFT code, r²SCAN+rVV10+SOC single point with band energies, 2 runs (2 atoms, 4×4×4 k-mesh): 14 s (bands at 7 k-points) and 25 s (with a search for the band edges over many further k-points) on 4 vCPUs (AMD EPYC).", "Together these used 7.2 vCPU-minutes."]}}